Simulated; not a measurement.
{"formula": "LaBi2TaO7", "space_group": "Imma", "property": "refractive index and optical absorption", "method": {"name": "r²SCAN by independent particles, moved to HSE06's gap, without excitons, local fields, phonons or spin–orbit coupling", "program": "dft", "known_error": "In our tests on 54 crystals with direct gaps over 1.2 eV, it missed the refractive index measured below the gap by 3% on average, while Abbe numbers were about a quarter too high, and absorption near the edge was often only half the measured."}, "notes": ["If p, d or f levels of Bi form a band edge, spin–orbit coupling mixes them, which can brighten a weak or forbidden transition, though not one that parity forbids, and can shrink the spread between polarisations. r²SCAN misplaces the f levels of La, so the transitions from or to them are unreliable.", "The onsets share the error of HSE06's gap. In our tests on 25 oxides of early transition metals to which it gave 2 to 4 eV, HSE06 missed the measured gap, mostly an edge of absorption, by 0.4 eV on average, and was usually too wide.", "Coordinates of k are in the reciprocal axes of the conventional cell.", "The remaining notes are on the crystal's structure and ground state.", "With spin–orbit coupling a gap in r²SCAN is usually too narrow, so it needn't be nearer the real one than the gap without."], "caution": "Some of these results are doubtful; see the notes after them.", "structure": {"cell": {"a": 7.674, "b": 7.787, "c": 11.022}, "sites": [["La", "4c", 0.25, 0.25, 0.25], ["Bi", "4a", 0, 0, 0], ["Bi", "4d", 0.25, 0.25, 0.75], ["Ta", "4b", 0, 0, 0.5], ["O", "4e", 0, 0.25, 0.1284], ["O", "4e", 0, 0.25, 0.4725], ["O", "4e", 0, 0.25, 0.869], ["O", "16j", 0.1905, 0.0115, 0.6233]], "relaxed_in": "r²SCAN", "starting_structure": "a calculated one from the Materials Project"}, "values": {"refractive_index_at_long_wavelengths": 2.34, "electronic_permittivity": 5.48, "refractive_index_at_589_nm": 2.45, "refractive_index_at_589_nm_by_polarisation": {"along a": 2.48, "along b": 2.45, "along c": 2.41}, "birefringence_at_long_wavelengths": 0.047, "birefringence_at_589_nm": 0.075, "abbe_number": 16, "onset_of_direct_absorption_at_1_per_μm_eV": 3.25, "onset_above_band_gap_eV": 0.4, "onset_of_direct_absorption_at_10_per_μm_eV": 4.0, "direct_absorption_at_589_nm_per_μm": 0, "efficiency_of_an_ideal_solar_cell_0.5_μm_thick_by_direct_absorption_percent": 2.7}, "ground_state": {"method": "r²SCAN", "program": "dft", "energy_above_hull_meV_per_atom": 80, "magnetic_order": "none"}, "notes_on_the_results": {"notes": ["Every transition is moved up by 0.68 eV, which makes the least direct gap 2.99 eV, as in HSE06. The band gap in HSE06 is 2.85 eV, and without phonons nothing is absorbed between the two.", "The transition across r²SCAN's least direct gap, at the zone-boundary point k = (0.5, 0, 0.5), is weak: its Kane energy 2|p|²/m is 0.08 eV, as a mean over polarisations (0.07 along a, 0.00 along b and 0.17 along c). The first transition at that point whose mean Kane energy is 1 eV or more lies 1.34 eV higher.", "Some polarisation reaches 1 per μm at 3.19 eV, and at 3.33 eV all of them do, a spread of 0.14 eV. By axis, it is first reached at 3.21 eV along a, 3.33 eV along b and 3.19 eV along c.", "Up to 10 eV, the mean ε₂, smoothed by 0.1 eV, has a peak of 8.6 at 5.9 eV.", "Sunlight (AM1.5G) offers 2.7 mA/cm² above the band gap of 2.85 eV, of which a film 500 nm thick on a mirror, with no reflection at its front, absorbs 1.2 by direct transitions. With only the radiative loss of a perfect absorber with that gap, a film's efficiency would be 2.7%.", "Spin–orbit coupling, which is left out, narrows the least direct gap by 0.69 eV, and may move the onsets by as much. The Abbe number would be lower, with the edge so near to blue light. A solar cell's efficiency could be far from this one.", "The remaining notes are on the crystal's structure and ground state.", "Without spin–orbit coupling, a wide gap in r²SCAN of an oxide of Bi is typically within about 10% of the measured edge of absorption."]}, "run_times": {"this_property": ["HSE06 single point with band energies (22 atoms, 3×3×3 k-mesh, bands at 5 k-points): 26 s on 16 vCPUs (AMD EPYC).", "r²SCAN single point with independent-particle optics (22 atoms, 72 k-points, 36-point k-mesh for the optics, 199 bands, k·p interpolation between the k-points): 1.8 min on 4 vCPUs (AMD EPYC).", "r²SCAN single point with independent-particle optics (22 atoms, 72 k-points, 1 k-point for the optics, 67 empty bands): 38 s on 4 vCPUs (AMD EPYC).", "Together these used 17 vCPU-minutes."]}}